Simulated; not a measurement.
{"layers_of": "RhCp", "formula": "RhC5H5", "series": "Only the coverage changes.", "abbreviations": {"Cp": "cyclopentadienyl, C5H5"}, "face": "Rh(211)", "about": "Part of a network of reactions for the thermal atomic layer deposition of Rh on itself. The slab was cut from the crystal at rev-vdW-DF2's lattice (a = 3.811 Å), and is 8.4 Å thick, with its lowest 50% of atoms held. It has (111) terraces three atoms wide, between (100) steps. In rev-vdW-DF2's tests of this slab with Cl, CO and an adatom, a finer k-mesh than the energies' moved an energy of adsorption by up to 0.02 eV (1.3%), a wider cell (where the site was the same) by 0.006 eV (0.4%), and more held layers by 0.03 eV (1.7%), where the percentages are of those energies' mean size. The clean slab has no moment in rev-vdW-DF2, but r²SCAN+rVV10 has a magnetic state that is 2 meV an atom lower, which isn't used.", "method": "Plane-wave PAW DFT in our DFT code. rev-vdW-DF2 made the structures and vibrations, from starts that learned potentials proposed, and r²SCAN+rVV10, optB88-vdW and RPBE are single points on those structures. optB88-vdW is close kin to rev-vdW-DF2, so their agreement shows little. RPBE has no dispersion, so it binds large fragments too weakly, to the slab and to each other. A star marks what is adsorbed. Energies are electronic, with no zero-point energy unless they say so. PET-MAD ran with D3 dispersion. The slab is Rh72, with its lowest 36 atoms held, in a cell of 1.07 nm² by 27.5 Å, with a dipole correction. Its k-mesh is 2×2 shifted for structures and 3×3 for energies, which are extrapolated from a Gaussian smearing of 0.2 eV. Each energy had a search for lower electronic states. rev-vdW-DF2's also tested for a magnet, and the other methods have spin only where it found one. Each layer is the lowest that was found with every copy whole and touching the slab, and with no atom of the slab over about 1.8 Å from its site. It has to repeat with the cell, so an order that doesn't fit is missed. Copies may not come within bonding distance, of about 1.25 single bonds, except by metal, Si or B atoms, or as bare P. Nothing here tests a layer against breaking up, or against a compound of the film. The cell holds only a few copies, and some counts can't pack evenly in it. So where the binding jumps, and by how much, depends on the cell as well as on the ligand. ", "known_errors": ["Against 9 binding energies of H, O and small molecules on Ru, Rh and Ir, derived from measurements, the mean absolute error was 0.33 eV (29% of the mean size) in rev-vdW-DF2, 0.49 (43%) in r²SCAN+rVV10, 0.33 (29%) in optB88-vdW and 0.29 (25%) in RPBE. In rev-vdW-DF2, all of them were too strong. RPBE's error is mostly that of NH₃ and two alkanes, which it binds too weakly or not at all. In rev-vdW-DF2, 7 differences between them of over 0.2 eV (0.61 on average) were 25% off, and 100% had the right sign. So rev-vdW-DF2 missed our pass mark (0.2 eV and 25%, with differences under 50% off and 85% right in sign). Trends between faces are barely tested. No measured case had a halogen, a precursor or a large ligand, or was on Mo or a compound.", "Against the 7 densest layers seen in vacuum on Ru and Rh, the mean absolute error was 0.10 of a layer (17% of the mean size) in rev-vdW-DF2, 0.14 (23%) in r²SCAN+rVV10, 0.10 (17%) in optB88-vdW and 0.08 (14%) in RPBE. Ours end where one more molecule binds by under 30 kT, partly at assumed temperatures, and Cl's and Br's were 56% and 31% too dense in rev-vdW-DF2, though slow sticking may limit the measured ones. Against 2 measured falls of binding with coverage on Ru, the mean absolute error was 0.18 eV (41% of the mean size) in rev-vdW-DF2, 0.15 (34%) in r²SCAN+rVV10, 0.18 (40%) in optB88-vdW and 0.07 (16%) in RPBE. So rev-vdW-DF2 met our pass mark (20% in the layers, and 0.2 eV and 50% in the falls). No measured case was of a large ligand, or on Mo or a compound.", "For 42 random fragments and faces, a search twice as long from another seed differed by 0.010 eV a copy on average over 216 counts (4% of their mean change with coverage), and 0.24 at worst, where no atom of the slab had moved by over 0.8 Å. Where one had, it was 0.037 eV a copy on average over 69 counts (11% of their mean change with coverage), and 0.23 at worst.", "In 54 random cases with no spin in the narrower cells, VASP's r²SCAN+rVV10 gave the changes in a copy's mean energy with coverage within 0.011 eV of this program's on average (2.4% of their mean size), and 0.05 eV at worst."], "search": "At each count the learned potential PET-MAD began 64 to 96 relaxations, of ordered and random arrangements and of changes to the lowest. Another learned potential also ranked the lowest, with short anneals. DFT relaxed up to 4 of each count, and a lower one may exist.", "reaction": "Rh(solid) + 5 CH4(g) → Rh(Cp)* + 7.5 H2(g)", "how_to_read": "A further copy's energy is the mean for those added since the row before. Structures have z from the clean slab's highest atom, and leave out H. Distances between copies leave out H.", "clean_face_in_rev-vdW-DF2": {"sides_Å": [[10.44, 0.0], [-2.09, 10.23]], "repeats_of_its_smallest_cell": 6, "work_function_eV": 5.15, "highest_atoms_Å": "Rh 5.91 0.85 -2.24; Rh 5.91 9.37 -2.24; Rh 3.82 2.55 -2.24; Rh 8.00 7.67 -2.24; Rh -0.35 5.96 -2.24; Rh 1.74 4.26 -2.24; Rh 0.00 8.52 -1.37; Rh 2.08 6.82 -1.37; Rh 0.00 0.00 -1.37; Rh 4.17 5.11 -1.37; Rh 6.26 3.41 -1.37; Rh 8.35 1.70 -1.37; Rh 2.43 9.36 -0.72; Rh 4.51 7.66 -0.72; Rh 2.43 0.84 -0.72; Rh 6.60 5.95 -0.72; Rh 8.69 4.25 -0.72; Rh 0.34 2.55 -0.72; Rh 4.83 1.66 0.00; Rh 6.92 -0.05 0.00; Rh 2.75 3.36 0.00; Rh 6.92 8.48 0.00; Rh -1.43 6.77 0.00; Rh 0.66 5.07 0.00"}, "layers": [{"copies": 1, "per_nm²": 0.9, "each_further_copy_eV": {"rev-vdW-DF2": 4.08, "r²SCAN+rVV10": 4.52, "optB88-vdW": 4.09, "RPBE": 5.54, "range": "1.46 eV, 32% of their mean size (0.44 eV without RPBE)", "signs": "agree"}, "in_rev-vdW-DF2": {"copies_by_their_bonds": {"Rh to 5 Rh": 1}, "bonds_to_the_slab_Å": {"Rh–Rh": "2.62 to 2.75"}, "mean_bader_charge_e": 0.22, "work_function_eV": 4.34, "largest_move_of_a_slab_atom_Å": 0.04, "structure_Å": "Rh 7.26 2.50 0.87; C 8.21 3.76 2.45; C 6.78 3.78 2.62; C 6.36 2.44 2.89; C 7.52 1.59 2.87; C 8.66 2.40 2.60"}}, {"copies": 2, "per_nm²": 1.9, "each_further_copy_eV": {"rev-vdW-DF2": 4.13, "r²SCAN+rVV10": 4.57, "optB88-vdW": 4.12, "RPBE": 5.67, "range": "1.55 eV, 34% of their mean size (0.45 eV without RPBE)", "signs": "agree"}, "mean_of_all_copies_eV": {"rev-vdW-DF2": 4.1, "r²SCAN+rVV10": 4.54, "optB88-vdW": 4.1, "RPBE": 5.61}, "in_rev-vdW-DF2": {"copies_by_their_bonds": {"Rh to 5 Rh": 2}, "bonds_to_the_slab_Å": {"Rh–Rh": "2.62 to 2.76"}, "to_the_nearest_other_copy_Å": "4.51", "mean_bader_charge_e": 0.15, "work_function_eV": 3.95, "largest_move_of_a_slab_atom_Å": 0.04, "structure_Å": "Rh 9.34 0.79 0.88; C 8.99 2.17 2.59; C 8.45 0.89 2.90; C 9.53 -0.06 2.91; C 10.74 0.65 2.60; C 10.41 2.03 2.41; Rh 3.08 5.90 0.88; C 4.07 7.20 2.41; C 2.65 7.23 2.61; C 2.21 5.91 2.91; C 3.37 5.04 2.90; C 4.51 5.84 2.58"}}, {"copies": 3, "per_nm²": 2.8, "each_further_copy_eV": {"rev-vdW-DF2": 4.49, "r²SCAN+rVV10": 4.94, "optB88-vdW": 4.56, "RPBE": 6.79, "range": "2.30 eV, 44% of their mean size (0.45 eV without RPBE)", "signs": "agree"}, "mean_of_all_copies_eV": {"rev-vdW-DF2": 4.23, "r²SCAN+rVV10": 4.67, "optB88-vdW": 4.25, "RPBE": 6.0}, "in_rev-vdW-DF2": {"copies_by_their_bonds": {"Rh to 5 Rh": 2, "C to 1 Rh; C to 2 Rh; H to 1 Rh; Rh to 5 Rh": 1}, "bonds_to_the_slab_Å": {"C–Rh": "2.14 to 2.34", "H–Rh": "2.00", "Rh–Rh": "2.60 to 2.78"}, "to_the_nearest_other_copy_Å": "2.80 to 3.36", "contacts_of_bonding_length_between_copies": {"Rh–Rh": 1}, "mean_bader_charge_e": 0.0, "work_function_eV": 3.73, "largest_move_of_a_slab_atom_Å": 0.1, "structure_Å": "Rh 7.17 2.59 0.91; C 8.17 2.81 2.94; C 7.73 4.10 2.48; C 6.31 4.06 2.34; C 5.87 2.74 2.71; C 7.03 1.97 3.07; Rh -1.08 9.34 0.96; C -1.72 11.14 2.10; C -2.54 10.03 2.49; C -1.69 9.05 3.09; C -0.35 9.56 3.09; C -0.37 10.85 2.48; Rh 1.07 7.56 0.85; C 0.81 5.03 2.24; C 0.68 6.39 2.76; C 1.95 7.06 2.71; C 2.77 6.27 1.85; C 2.16 4.92 1.68"}}, {"copies": 4, "per_nm²": 3.7, "each_further_copy_eV": {"rev-vdW-DF2": 5.37, "r²SCAN+rVV10": 5.85, "optB88-vdW": 5.22, "RPBE": 7.4, "range": "2.18 eV, 37% of their mean size (0.63 eV without RPBE)", "signs": "agree"}, "mean_of_all_copies_eV": {"rev-vdW-DF2": 4.52, "r²SCAN+rVV10": 4.97, "optB88-vdW": 4.5, "RPBE": 6.35}, "in_rev-vdW-DF2": {"copies_by_their_bonds": {"Rh to 5 Rh": 2, "C to 1 Rh (×3); Rh to 5 Rh": 1, "Rh to 3 Rh": 1}, "bonds_to_the_slab_Å": {"C–Rh": "2.10 to 2.26", "Rh–Rh": "2.52 to 2.83"}, "to_the_nearest_other_copy_Å": "2.62 to 3.34", "contacts_of_bonding_length_between_copies": {"Rh–Rh": 1}, "mean_bader_charge_e": -0.03, "work_function_eV": 3.72, "largest_move_of_a_slab_atom_Å": 0.14, "structure_Å": "Rh 3.23 5.89 0.86; C 1.38 3.29 1.90; C 2.76 3.32 2.28; C 3.08 4.68 2.70; C 1.90 5.47 2.57; C 0.80 4.63 2.08; Rh 5.35 7.21 1.66; C 4.77 8.74 3.15; C 4.38 7.47 3.68; C 5.55 6.68 3.87; C 6.67 7.44 3.45; C 6.20 8.73 3.01; Rh 7.25 2.48 0.90; C 6.35 3.77 2.43; C 6.20 2.41 2.87; C 7.51 1.88 3.08; C 8.46 2.89 2.79; C 7.75 4.07 2.39; Rh -0.90 9.24 0.95; C -1.08 9.16 3.26; C -0.30 8.08 2.74; C 0.86 8.65 2.12; C 0.77 10.07 2.25; C -0.44 10.38 2.95"}}, {"copies": 5, "per_nm²": 4.7, "each_further_copy_eV": {"rev-vdW-DF2": 9.13, "r²SCAN+rVV10": 9.95, "optB88-vdW": 8.94, "RPBE": 10.54, "range": "1.60 eV, 17% of their mean size (1.01 eV without RPBE)", "signs": "agree"}, "mean_of_all_copies_eV": {"r²SCAN+rVV10": 5.96, "optB88-vdW": 5.38, "RPBE": 7.19}, "in_rev-vdW-DF2": {"copies_by_their_bonds": {"Rh to 2 Rh": 1, "Rh to 1 Rh": 1, "Rh to 5 Rh": 1, "Rh to 3 Rh": 1, "C to 1 Rh (×3); Rh to 5 Rh": 1}, "bonds_to_the_slab_Å": {"C–Rh": "2.05 to 2.21", "Rh–Rh": "2.43 to 2.80"}, "to_the_nearest_other_copy_Å": "2.08 to 3.17", "contacts_of_bonding_length_between_copies": {"C–Rh": 1, "Rh–Rh": 2}, "mean_bader_charge_e": -0.01, "work_function_eV": 3.84, "largest_move_of_a_slab_atom_Å": 0.17, "structure_Å": "Rh 5.47 0.81 2.22; C 5.55 1.95 4.10; C 4.20 1.88 3.63; C 3.82 0.50 3.66; C 4.92 -0.26 4.19; C 5.98 0.63 4.48; Rh 1.30 4.98 2.70; C 1.65 5.55 4.86; C 0.24 5.35 4.69; C 0.01 3.96 4.53; C 1.27 3.30 4.57; C 2.28 4.28 4.78; Rh 9.36 0.70 0.85; C 8.98 0.36 3.01; C 10.38 0.17 2.78; C 10.92 1.39 2.28; C 9.84 2.35 2.21; C 8.66 1.72 2.68; Rh 5.75 6.75 1.54; C 7.19 5.75 2.88; C 6.05 4.91 2.66; C 4.91 5.56 3.22; C 5.33 6.82 3.76; C 6.74 6.94 3.54; Rh 3.05 5.95 0.88; C 1.59 8.71 1.02; C 0.12 8.69 0.91; C -0.38 7.53 1.66; C 0.81 6.98 2.42; C 2.03 7.56 1.81"}}], "denser_layers": "The search stopped once further copies bound over 3.5 eV more weakly than a lone one on PET-MAD. Beyond 4 in the cell further copies bind over 3.5 eV more weakly than a lone one in rev-vdW-DF2, so those rows are forced packings. A real layer may saturate well before that.", "lower_structures": ["In rev-vdW-DF2, with 5 in the cell, a start in which a copy broke up ended 1.44 eV a cell lower, so that layer is at best metastable."], "whether_the_methods_agree_on_further_copies": {"margin_eV": 0.05, "on_each_member's_sign": {"agree": 5, "disagree": 0}, "on_each_pair's_order": {"agree": 9, "disagree": 0, "too_close_to_tell": 1}}, "run_times": ["a search for a fragment's layers with the learned potential PET-MAD (138 atoms): 2,658 s on 16 vCPUs (AMD EPYC).", "anneals by molecular dynamics, and relaxations with a learned potential, and not DFT, 5 runs (83 to 127 atoms): 95 to 146 s each on one shared H100.", "relaxations with a learned potential, and not DFT, 5 runs (83 to 127 atoms): 1 to 3 s each on one shared H100.", "rev-vdW-DF2 relaxation of a slab in our DFT code, 20 runs (72 to 127 atoms): 34 to 846 s each on 16 vCPUs (AMD EPYC).", "rev-vdW-DF2 single point on a slab in our DFT code, with a search for lower electronic states, 7 runs (72 to 127 atoms): 21 to 675 s each on 16 vCPUs (AMD EPYC).", "r²SCAN+rVV10 single point on a slab in our DFT code, with a search for lower electronic states, 6 runs (72 to 127 atoms): 139 to 339 s each on 16 vCPUs (AMD EPYC).", "optB88-vdW single point on a slab in our DFT code, with a search for lower electronic states, 6 runs (72 to 127 atoms): 38 to 140 s each on 16 vCPUs (AMD EPYC, Intel Xeon).", "RPBE single point on a slab in our DFT code, with a search for lower electronic states, 6 runs (72 to 127 atoms): 29 to 91 s each on 16 vCPUs (AMD EPYC)."]}